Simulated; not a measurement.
{"material": "NiBi2", "space_group": "C2/m (12)", "method": "Plane-wave PAW DFT in our DFT code, on a perfect, fully ordered crystal, which may really be disordered, or stable only at another pressure or temperature. The main method, r²SCAN, relaxed it at 0 K within its space group, and searched its primitive cell for a lower electronic or magnetic state. Its Fermi surface is in r²SCAN, PBEsol, LAK (the meta-GGA of Lebeda, Aschebrock and Kümmel), HSE06 and r²SCAN with spin–orbit coupling, all from that structure and any moments, with no further search. Spin–orbit coupling is left out unless it's named. The interpolated bands were cut into sheets at a row of energies, for a thermal mean at 295 K, and Chambers's formula was summed over the electrons' semiclassical orbits on them, without magnetic breakdown. Except in any section on phonons, the scattering isn't calculated. Every state is assumed to have either the same mean free path λ or the same relaxation time, whose size then cancels from the weak-field Hall coefficient.", "definitions": "The Hall tensor R is that of E = (R B) × J, and is negative for electrons. Its mean is a third of its trace. The Hall density is 1/|eR|, from that mean, and counts the carriers only for a single round pocket. ρλ is the resistivity times an equal path, and its mean is that of the mean conductivity. The Hall mobility is the size of the mean R over the mean resistivity, so in an anisotropic metal it mixes directions. It's left out where the anisotropy is extreme, or puts it above the mobility for every choice of axes. The ballistic conductance is per area of the named plane. x lies along a, y in the plane of a and b, and z at right angles to both.", "tests": "Our tests, as shares of a Hall tensor's largest component (or of 0.5e-10 m³/C, if that is more), for assumed scattering: in the main method, finer meshes and sheets moved about 4,000 metals' tensors at 0 K by a median 0.3%, about one in 100 by over 10%, and the worst by 56%. Our own sum over the triangles stands in for the orbits where the usual sheets failed, where ρλ differs over tenfold between directions, or where the tensors at 0 and 295 K lie very far apart. In PBEsol, VASP with BoltzTraP2 repeated 131 cells of up to 8 atoms within a median 2.5% for equal paths and 5% for equal times, though a tenth were over about 20% off, and the worst 73%. The finer settings moved the mean transverse magnetoresistance at 100 T nm by a median 0.3% of itself and up to 20%, where it's over 0.001%. HSE06's k-mesh is twice as coarse as the others', and neither it nor the phonons' meshes were tested.", "lab_check": "Our Hall coefficients missed their lab check, which was fixed beforehand for equal paths. In 15 nonmagnetic compounds at room temperature, two of them silicides and none an aluminide, the main method's differed from the measured ones by a median 59%, with one sign wrong, and 5 of 14 elements' signs were wrong too. For equal times the compounds' differed by 57%, with no sign wrong. With the phonons' own scattering they differed by 39%, with no sign wrong, in the 14 that gave a value. Most of the measurements are of films or were read off figures, and three doubtful ones were left out. Other studies of three of our worst misses, which we looked for only afterwards, differ from those used by up to tenfold and lie nearer to ours, so these figures may overstate our errors up to twofold.", "series": ["The Bi–Ni system: Hall coefficients"], "doubts": ["Some of these results are doubtful; see the notes after them."], "with_the_phonons'_scattering": "Its phonons weren't calculated, so its stability is unchecked too.", "Hall_coefficient_at_295_K_for_assumed_scattering_1e-10_m3_C": {"r²SCAN": {"equal_mean_free_paths": {"xx": 0.781, "xz": -0.592, "yy": -4.56, "zx": -0.895, "zz": -0.409, "mean": -1.4}, "equal_relaxation_times": {"xx": 2.2, "xz": -0.114, "yy": -3.58, "zx": -0.234, "zz": 1.63, "mean": 0.083}}, "PBEsol": {"equal_mean_free_paths": {"xx": 0.562, "xz": -0.6, "yy": -4.46, "zx": -0.929, "zz": -0.998, "mean": -1.63}, "equal_relaxation_times": {"xx": 1.58, "xz": -0.115, "yy": -3.76, "zx": -0.235, "zz": 0.938, "mean": -0.414}}, "LAK": {"equal_mean_free_paths": {"xx": 0.868, "xz": -0.429, "yy": -4.73, "zx": -0.702, "zz": -0.227, "mean": -1.36}, "equal_relaxation_times": {"xx": 2.55, "xz": -0.129, "yy": -3.55, "zx": -0.248, "zz": 2.06, "mean": 0.351}}, "HSE06": {"equal_mean_free_paths": {"xx": 0.757, "xz": -0.569, "yy": -4.62, "zx": -0.971, "zz": -1.17, "mean": -1.68}, "equal_relaxation_times": {"xx": 1.84, "xz": -0.097, "yy": -3.9, "zx": -0.326, "zz": 0.553, "mean": -0.502}}, "r²SCAN with spin–orbit coupling": {"equal_mean_free_paths": {"xx": -0.558, "xz": -1.43, "yy": -9.76, "zx": -2.03, "zz": -1.37, "mean": -3.89}, "equal_relaxation_times": {"xx": -0.252, "xz": -0.675, "yy": -8.51, "zx": -0.83, "zz": 1.17, "mean": -2.53}}}, "its_mean_for_equal_paths": {"sign": "All 5 methods with a value have it negative, though they share that assumption.", "range_across_methods_1e-10_m3_C": 2.53, "as_percent_of_their_mean_size": 130.0, "equal_times_give_the_opposite_sign_in": ["r²SCAN", "LAK"]}, "from_that_mean": {"PBEsol": {"sign": "as of electrons", "Hall_density_1e22_per_cm3": 3.83, "Hall_density_per_atom": 0.925, "Hall_mobility_for_each_nm_of_path_cm2_V_s": 0.947}, "HSE06": {"sign": "as of electrons", "Hall_density_1e22_per_cm3": 3.73, "Hall_density_per_atom": 0.9, "Hall_mobility_for_each_nm_of_path_cm2_V_s": 0.979}, "r²SCAN with spin–orbit coupling": {"sign": "as of electrons", "Hall_density_1e22_per_cm3": 1.6, "Hall_density_per_atom": 0.387, "Hall_mobility_for_each_nm_of_path_cm2_V_s": 1.78}}, "by_band_in_r²SCAN_for_equal_paths": {"about": "The bands near the Fermi level, upwards in energy, but for those with next to no part. Two that a screw axis sticks together on a face of the zone count as one.", "bands": [{"percent_of_the_conductivity": 11.4, "part_of_the_mean_Hall_coefficient_1e-10_m3_C": 2.41}, {"percent_of_the_conductivity": 36.5, "part_of_the_mean_Hall_coefficient_1e-10_m3_C": -0.61}, {"percent_of_the_conductivity": 45.3, "part_of_the_mean_Hall_coefficient_1e-10_m3_C": -0.989}, {"percent_of_the_conductivity": 6.8, "part_of_the_mean_Hall_coefficient_1e-10_m3_C": -2.2}]}, "magnetoresistance": {"about": "The rise of the resistivity in a field, in % and to no finer than 0.001, for equal paths. It depends only on the field times the path. A mean is over fields and currents along x, y and z. These values have no lab check.", "transverse_mean": {"r²SCAN": {"100 T nm": 2.1, "1000 T nm": 59.0}, "PBEsol": {"100 T nm": 2.2, "1000 T nm": 60.0}, "LAK": {"100 T nm": 2.0, "1000 T nm": 58.0}, "HSE06": {"100 T nm": 2.1, "1000 T nm": 60.0}, "r²SCAN with spin–orbit coupling": {"100 T nm": 1.7, "1000 T nm": 49.0}}, "longitudinal_mean": {"r²SCAN": {"100 T nm": 1.1, "1000 T nm": 26.0}, "PBEsol": {"100 T nm": 1.1, "1000 T nm": 27.0}, "LAK": {"100 T nm": 1.1, "1000 T nm": 26.0}, "HSE06": {"100 T nm": 1.1, "1000 T nm": 26.0}, "r²SCAN with spin–orbit coupling": {"100 T nm": 0.8, "1000 T nm": 25.0}}, "in_r²SCAN_at_100_T_nm": {"field along x": {"current along x": 1.7, "current along y": 1.0, "current along z": 3.1}, "field along y": {"current along x": 2.9, "current along y": 0.56, "current along z": 1.9}, "field along z": {"current along x": 2.6, "current along y": 0.83, "current along z": 1.0}}}, "Fermi_surface": {"r²SCAN": {"rho_lambda_1e-16_ohm_m2": {"xx": 24.0, "xz": 2.87, "yy": 12.9, "zx": 2.87, "zz": 19.7, "mean": 17.5}, "mean_speed_1e5_m_s": 6.16, "ballistic_conductance_1e15_S_m2": {"(001)": 0.393, "(100)": 0.343, "(010)": 0.499, "(110)": 0.493, "(101)": 0.371, "(011)": 0.486, "(111)": 0.464}}, "PBEsol": {"rho_lambda_1e-16_ohm_m2": {"xx": 23.1, "xz": 2.47, "yy": 12.9, "zx": 2.47, "zz": 19.1, "mean": 17.2}, "mean_speed_1e5_m_s": 5.95, "ballistic_conductance_1e15_S_m2": {"(001)": 0.403, "(100)": 0.352, "(010)": 0.504, "(110)": 0.498, "(101)": 0.381, "(011)": 0.49, "(111)": 0.469}}, "LAK": {"rho_lambda_1e-16_ohm_m2": {"xx": 25.1, "xz": 3.17, "yy": 13.0, "zx": 3.17, "zz": 20.3, "mean": 17.9}, "mean_speed_1e5_m_s": 6.15, "ballistic_conductance_1e15_S_m2": {"(001)": 0.381, "(100)": 0.331, "(010)": 0.492, "(110)": 0.487, "(101)": 0.361, "(011)": 0.48, "(111)": 0.458}}, "HSE06": {"rho_lambda_1e-16_ohm_m2": {"xx": 22.6, "xz": 2.69, "yy": 13.2, "zx": 2.69, "zz": 18.6, "mean": 17.1}, "mean_speed_1e5_m_s": 7.58, "ballistic_conductance_1e15_S_m2": {"(001)": 0.41, "(100)": 0.359, "(010)": 0.496, "(110)": 0.492, "(101)": 0.387, "(011)": 0.49, "(111)": 0.469}}, "r²SCAN with spin–orbit coupling": {"rho_lambda_1e-16_ohm_m2": {"xx": 34.3, "xz": 2.1, "yy": 14.8, "zx": 2.1, "zz": 25.1, "mean": 21.9}, "mean_speed_1e5_m_s": 4.8, "ballistic_conductance_1e15_S_m2": {"(001)": 0.302, "(100)": 0.253, "(010)": 0.425, "(110)": 0.416, "(101)": 0.293, "(011)": 0.404, "(111)": 0.387}}}, "at_0_K": {"Hall_coefficient_1e-10_m3_C": {"r²SCAN": {"equal_mean_free_paths": {"xx": 0.755, "xz": -0.588, "yy": -4.71, "zx": -0.906, "zz": -0.485, "mean": -1.48}, "equal_relaxation_times": {"xx": 2.23, "xz": -0.146, "yy": -3.6, "zx": -0.282, "zz": 1.62, "mean": 0.084}}}, "largest_change_of_a_component_with_finer_meshes_and_sheets_in_r²SCAN": {"equal_mean_free_paths": {"1e-10_m3_C": 0.008, "percent_of_the_largest_component": 0.2}, "equal_relaxation_times": {"1e-10_m3_C": 0.002, "percent_of_the_largest_component": 0.1}}}, "copper_calculated_likewise": {"Hall_coefficient_at_295_K_1e-10_m3_C": {"with_the_phonons'_scattering": {"r²SCAN": -0.399, "PBEsol": -0.389, "RPBE": -0.477}, "equal_mean_free_paths": {"r²SCAN": -0.357, "PBEsol": -0.358, "LAK": -0.35, "HSE06": -0.375}, "equal_relaxation_times": {"r²SCAN": -0.452, "PBEsol": -0.453, "LAK": -0.444, "HSE06": -0.472}}, "transverse_magnetoresistance_at_100_T_nm_percent": {"r²SCAN": 0.027, "PBEsol": 0.027, "LAK": 0.027, "HSE06": 0.028}}, "structure_in_r²SCAN": {"conventional_cell": {"lengths_A": [13.0459, 4.0593, 5.5579], "angles_deg": [90.0, 100.0, 90.0]}, "primitive_vectors_A": [[6.523, -2.0296, 0.0], [6.523, 2.0296, 0.0], [-0.9647, 0.0, 5.4735]], "fractional_sites": [["Ni", 0.2311, 0.2311, 0.3508], ["Ni", 0.7689, 0.7689, 0.6492], ["Bi", 0.1631, 0.1631, 0.82], ["Bi", 0.8369, 0.8369, 0.18], ["Bi", 0.4094, 0.4094, 0.6886], ["Bi", 0.5906, 0.5906, 0.3114]]}, "notes_on_the_results": {"doubts": ["In HSE06 the program warned of a possible lower state, with a gap or unpaired spins, though true metals can get that warning too. None was searched for.", "The mean Hall coefficient's sign depends on the scattering: r²SCAN's for equal paths is the opposite of that for equal times, and so may be wrong.", "In r²SCAN its bands' parts of the mean Hall coefficient for equal paths nearly cancel, so unequal scattering could change even its sign."]}, "run_times": ["r²SCAN relaxation of the crystal, with a search for lower electronic states, in our DFT code (6 atoms): 197 s on 32 vCPUs (AMD EPYC).", "r²SCAN Fermi sheets at 295 K, with their orbits in a magnetic field, in our DFT code (6 atoms): 338 s on 16 vCPUs (AMD EPYC).", "r²SCAN Fermi sheets at 0 K, with their orbits in a magnetic field, in our DFT code, 2 runs (6 atoms): 61 to 74 s each on 16 vCPUs (AMD EPYC, Intel Xeon).", "PBEsol Fermi sheets at 295 K, with their orbits in a magnetic field, in our DFT code (6 atoms): 138 s on 16 vCPUs (AMD EPYC).", "LAK Fermi sheets at 295 K, with their orbits in a magnetic field, in our DFT code (6 atoms): 161 s on 16 vCPUs (AMD EPYC).", "HSE06 Fermi sheets at 295 K, with their orbits in a magnetic field, in our DFT code (6 atoms): 459 s on 16 vCPUs (Intel Xeon).", "r²SCAN with spin–orbit coupling Fermi sheets at 295 K, with their orbits in a magnetic field, in our DFT code (6 atoms): 524 s on 16 vCPUs (Intel Xeon)."]}